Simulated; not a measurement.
{"material": "amorphous SiO₂/largely crystalline HfO₂ with an oxide layer of 75% Na and 25% Li", "family": "dipole layers between amorphous silica and largely crystalline hafnia", "design": {"dopant": "Li", "codopant": "Na", "share": 75}, "added_cations_1e14_per_cm2": {"Li": 1.81, "Na": 5.44}, "method": "Learned potentials made this structure. NEP89 quenched the two films, and PET-MAD relaxed them, and then, with every mass set to 25 u, melted the middle of the stack at 5000 K, held it at 3200 K for 4.5 ps, cooled it to 1400 K in 9 ps and then to 100 K, and relaxed it. r²SCAN at 500 eV (PAW, Γ point, dipole correction) then relaxed it for up to 12 steps, towards 0.12 eV/Å. Atoms tagged 0 stayed where the potentials put them, and those tagged 2 moved as one body. The undoped stacks' and crystalline oxides' values were calculated beforehand in the DFT code, with the same PAW files. A threshold shift is the vacuum step of a blank, which is the same stack with a layer of HfO₂, less this stack's.", "check_against_measurements": "This method missed its check: for six elements, differences between mean shifts were 0.32 V off, where 0.25 was allowed and predicting no change gives 0.44. That supports a large change's direction, and not its size. The other quantities are unchecked. No measured shift was compared for Li. No measured shift was compared for Na.", "limits": "There is no silicon channel, gate metal or fixed charge, and the layer was put at the interface by hand. The potentials have no explicit long-range electrostatics. PET-MAD's energies favour large dipoles more than r²SCAN's do, so it probably exaggerates differences between layers. The slab's free faces can set its gap. The melt's height is fixed by an assumed volume for each oxide, which the added thickness mostly repeats.", "note": "This is one small glass. Its step scatters from glass to glass by 0.6 to 1.2 V, depending on the layer, so only the mean of many is a prediction. A state's shares are as the DFT code divides it among the atoms, and another division would give other shares.", "zero_of_the_shifts": "The blank only adds HfO₂ to HfO₂, which should shift nothing, yet its vacuum step lies 0.26 ± 0.05 V from that of the stack with no layer, for an unknown cause. So the zero of these shifts is unsure by about that much, and those from the blank were mostly more negative than the measured ones.", "threshold_shift_of_all_cells_V": {"mean": -1.454, "standard_error": 0.088, "cells": 125, "mean_from_the_stack_with_no_layer": -1.189}, "r2SCAN": {"vacuum_step_hafnia_less_silica_eV": 0.661, "slab_gap_eV": 2.605, "highest_filled_state_shares": {"Si": 0.05, "O": 0.93, "Hf": 0.0, "Na": 0.01, "Li": 0.0}, "lowest_empty_state_shares": {"Si": 0.28, "O": 0.65, "Hf": 0.0, "Na": 0.08, "Li": 0.0}, "threshold_shift_V": -1.927, "largest_force_left_eV_per_angstrom": 0.101, "dopants": {"Li": {"effective_coordination_number": 3.17, "oxygen_bond_angstrom": 1.939, "share_of_its_oxygens_on_Si": 0.14, "share_of_its_oxygens_on_Hf": 0.86}, "Na": {"effective_coordination_number": 3.73, "oxygen_bond_angstrom": 2.338, "share_of_its_oxygens_on_Si": 0.65, "share_of_its_oxygens_on_Hf": 0.5}}, "Si_O_Si_bridges": 44, "oxygens_on_one_Si": 8, "O_O_bonds": 0}, "structure_from_the_learned_potentials": {"cell_angstrom": [10.5, 10.5, 28.0], "elements": "Si O Si O O O O O O Si O O Si O O O Si O O O Si O O O Si O O O O O Si O Si Si Si Si Si Si O O O O O Si Si O O O Si O O Si O Si Si O O Si O Si O O O O Si O O O O O Si O O O O Hf O O O O Hf O O Hf O Hf Hf O O O O O Hf O Hf O Hf O Hf Hf Hf O Hf O Hf O Hf O Hf O O Hf O O Hf O Hf O O O O O O Hf Hf Hf Hf O O O O Hf O O O O O O O O O Hf O O Na O Na O Na Na Li Na Na Li O O", "tags": "110101100111101110000000111110101111000111001001001010011001101110010001122221121222121211112112111212122211222112112211121112211222222211112212111111111111", "positions_angstrom": [[9.678, 4.424, 12.902], [5.672, 6.622, 16.843], [9.562, 9.841, 6.51], [10.249, 8.416, 11.772], [8.583, 8.67, 5.902], [9.779, 4.836, 14.41], [7.58, 9.738, 18.646], [3.155, 3.699, 8.066], [9.185, 4.072, 5.806], [4.616, 3.996, 10.612], [2.958, 0.805, 9.596], [1.811, 1.247, 11.994], [7.998, 7.888, 9.722], [2.905, 9.26, 7.798], [3.197, 8.92, 10.412], [3.611, 2.862, 11.213], [2.366, 9.771, 9.369], [1.441, 1.63, 7.501], [7.373, 2.01, 5.985], [2.531, 6.176, 7.516], [7.741, 3.559, 6.437], [5.068, 5.57, 7.795], [2.299, 7.861, 5.575], [6.284, 1.317, 8.257], [2.412, 1.924, 10.691], [1.388, 2.837, 9.801], [8.587, 9.396, 10.038], [5.698, 4.14, 11.775], [5.912, 9.045, 12.589], [8.574, 0.166, 7.527], [5.857, 7.557, 12.139], [7.752, 3.458, 8.092], [2.918, 7.731, 11.484], [6.785, 2.654, 9.134], [7.055, 3.129, 12.075], [2.53, 7.606, 14.414], [7.122, 0.737, 7.0], [2.515, 6.272, 5.898], [0.587, 4.054, 7.521], [0.773, 9.807, 9.722], [8.046, 8.944, 15.449], [3.726, 5.211, 9.961], [2.121, 0.061, 5.597], [1.067, 1.28, 5.932], [0.007, 6.945, 11.065], [4.037, 5.784, 5.421], [10.129, 0.573, 5.598], [9.865, 0.573, 11.664], [3.575, 5.255, 8.35], [0.416, 9.106, 7.022], [8.185, 4.236, 12.313], [7.108, 8.424, 6.601], [1.636, 6.938, 10.787], [5.492, 5.781, 6.235], [1.964, 9.177, 6.472], [6.913, 7.321, 10.8], [5.358, 3.368, 9.308], [1.657, 3.068, 8.238], [7.347, 8.009, 8.161], [0.306, 1.486, 12.675], [9.4, 6.963, 9.813], [6.373, 9.893, 6.442], [2.46, 8.312, 12.946], [4.353, 7.021, 11.633], [9.986, 9.72, 10.81], [0.985, 2.749, 5.223], [1.237, 5.369, 5.35], [7.404, 2.435, 10.573], [6.233, 7.219, 5.969], [6.572, 4.59, 5.909], [0.334, 4.105, 5.92], [6.055, 6.531, 13.485], [9.256, 6.783, 17.003], [2.359, 8.184, 20.956], [0.596, 3.25, 22.772], [4.108, 7.07, 21.243], [5.854, 5.664, 20.757], [0.651, 1.31, 18.997], [4.136, 6.82, 19.112], [7.612, 0.444, 22.708], [5.825, 0.362, 18.515], [4.104, 3.254, 22.77], [0.602, 0.441, 22.714], [4.102, 1.819, 21.245], [10.342, 4.242, 17.64], [0.608, 7.067, 21.25], [9.199, 5.508, 18.56], [7.6, 3.253, 22.767], [2.548, 1.084, 16.941], [7.557, 6.908, 19.082], [9.402, 1.584, 16.966], [0.004, 3.064, 12.466], [9.35, 4.403, 22.345], [2.193, 3.468, 18.231], [5.969, 5.57, 18.608], [2.346, 0.407, 20.76], [9.215, 0.462, 18.591], [2.071, 3.019, 15.671], [0.724, 2.572, 17.107], [2.35, 4.402, 22.345], [4.086, 8.135, 17.465], [5.852, 2.935, 20.95], [0.659, 7.725, 17.183], [4.1, 5.694, 22.711], [0.598, 1.817, 21.243], [4.114, 8.502, 22.771], [4.872, 5.98, 14.979], [0.64, 6.608, 19.022], [5.853, 4.404, 22.339], [7.608, 8.503, 22.769], [5.858, 8.187, 20.948], [7.776, 8.346, 17.204], [6.745, 2.102, 13.208], [9.351, 5.663, 20.764], [2.539, 5.347, 18.689], [3.832, 8.098, 15.333], [9.361, 9.655, 22.34], [9.361, 8.185, 20.956], [4.061, 1.604, 19.116], [0.313, 0.99, 14.167], [5.76, 9.238, 17.061], [0.613, 8.5, 22.777], [4.412, 4.374, 18.293], [3.868, 2.838, 16.991], [2.54, 0.226, 18.704], [7.603, 1.819, 21.239], [5.861, 9.652, 22.34], [7.516, 4.424, 18.216], [9.865, 9.206, 17.724], [5.855, 0.41, 20.757], [7.599, 5.696, 22.717], [7.608, 7.07, 21.244], [4.104, 0.444, 22.713], [2.349, 2.931, 20.959], [9.356, 0.41, 20.753], [2.344, 5.659, 20.761], [2.157, 8.978, 17.697], [5.582, 1.704, 17.023], [2.473, 6.445, 17.076], [3.026, 6.063, 14.173], [0.602, 5.692, 22.722], [2.359, 9.652, 22.345], [7.558, 1.645, 19.127], [9.35, 2.937, 20.951], [5.925, 9.518, 14.684], [10.257, 5.702, 12.017], [1.319, 4.994, 15.088], [4.214, 9.579, 18.936], [4.104, 1.303, 7.735], [8.691, 0.559, 14.76], [7.467, 2.68, 17.476], [4.647, 2.748, 13.593], [9.16, 7.112, 14.398], [1.896, 1.12, 15.055], [1.096, 7.735, 15.177], [4.696, 4.087, 15.5]]}, "structure_after_r2SCAN": {"cell_angstrom": [10.5, 10.5, 28.0], "elements": "Si O Si O O O O O O Si O O Si O O O Si O O O Si O O O Si O O O O O Si O Si Si Si Si Si Si O O O O O Si Si O O O Si O O Si O Si Si O O Si O Si O O O O Si O O O O O Si O O O O Hf O O O O Hf O O Hf O Hf Hf O O O O O Hf O Hf O Hf O Hf Hf Hf O Hf O Hf O Hf O Hf O O Hf O O Hf O Hf O O O O O O Hf Hf Hf Hf O O O O Hf O O O O O O O O O Hf O O Na O Na O Na Na Li Na Na Li O O", "tags": "110101100111101110000000111110101111000111001001001010011001101110010001122221121222121211112112111212122211222112112211121112211222222211112212111111111111", "positions_angstrom": [[9.78, 4.494, 12.553], [5.722, 6.84, 16.512], [9.562, 9.841, 6.51], [10.306, 8.225, 11.666], [8.583, 8.67, 5.902], [9.872, 5.117, 13.982], [7.638, 9.964, 18.272], [3.155, 3.699, 8.066], [9.185, 4.072, 5.806], [4.638, 3.988, 10.615], [2.968, 0.86, 9.569], [1.822, 1.261, 11.986], [8.12, 7.881, 9.64], [2.905, 9.26, 7.798], [3.432, 8.99, 10.261], [3.634, 2.865, 11.217], [2.441, 9.806, 9.35], [1.441, 1.63, 7.501], [7.373, 2.01, 5.985], [2.531, 6.176, 7.516], [7.741, 3.559, 6.437], [5.068, 5.57, 7.795], [2.299, 7.861, 5.575], [6.284, 1.317, 8.257], [2.423, 1.95, 10.691], [1.389, 2.855, 9.802], [8.708, 9.376, 9.985], [5.748, 4.108, 11.758], [5.929, 9.155, 12.257], [8.574, 0.166, 7.527], [5.965, 7.634, 11.95], [7.752, 3.458, 8.092], [3.075, 7.781, 11.274], [6.789, 2.646, 9.125], [7.202, 3.228, 11.98], [2.582, 7.767, 14.13], [7.122, 0.737, 7.0], [2.515, 6.272, 5.898], [0.587, 4.054, 7.521], [0.87, 9.784, 9.766], [8.083, 9.164, 15.09], [3.728, 5.181, 9.956], [2.121, 0.061, 5.597], [1.067, 1.28, 5.932], [0.181, 6.876, 10.777], [4.037, 5.784, 5.421], [10.129, 0.573, 5.598], [9.926, 0.407, 11.765], [3.575, 5.255, 8.35], [0.416, 9.106, 7.022], [8.269, 4.418, 11.955], [7.108, 8.424, 6.601], [1.798, 7.049, 10.488], [5.492, 5.781, 6.235], [1.964, 9.177, 6.472], [7.084, 7.282, 10.721], [5.37, 3.366, 9.301], [1.657, 3.068, 8.238], [7.347, 8.009, 8.161], [0.313, 1.473, 12.666], [9.532, 6.98, 9.564], [6.373, 9.893, 6.442], [2.53, 8.447, 12.65], [4.483, 7.027, 11.442], [10.076, 9.622, 10.827], [0.985, 2.749, 5.223], [1.237, 5.369, 5.35], [7.432, 2.389, 10.541], [6.233, 7.219, 5.969], [6.572, 4.59, 5.909], [0.334, 4.105, 5.92], [6.196, 6.676, 13.304], [9.308, 7.007, 16.614], [2.417, 8.404, 20.566], [0.654, 3.471, 22.381], [4.166, 7.29, 20.852], [5.912, 5.884, 20.367], [0.705, 1.529, 18.586], [4.191, 7.039, 18.739], [7.67, 0.664, 22.318], [5.885, 0.575, 18.132], [4.162, 3.475, 22.379], [0.661, 0.662, 22.323], [4.16, 2.039, 20.854], [10.41, 4.493, 17.169], [0.666, 7.288, 20.859], [9.264, 5.719, 18.153], [7.658, 3.473, 22.377], [2.641, 1.291, 16.558], [7.619, 7.119, 18.692], [9.385, 1.874, 16.632], [-0.112, 2.984, 12.313], [9.408, 4.623, 21.954], [2.209, 3.681, 17.854], [6.035, 5.77, 18.251], [2.404, 0.627, 20.369], [9.261, 0.7, 18.214], [2.177, 3.247, 15.297], [0.769, 2.778, 16.69], [2.408, 4.622, 21.954], [4.142, 8.361, 17.129], [5.91, 3.155, 20.559], [0.695, 7.973, 16.832], [4.159, 5.914, 22.32], [0.656, 2.037, 20.852], [4.172, 8.722, 22.381], [4.919, 6.157, 14.716], [0.69, 6.834, 18.633], [5.911, 4.624, 21.948], [7.666, 8.723, 22.378], [5.917, 8.407, 20.557], [7.826, 8.565, 16.843], [7.092, 2.272, 13.213], [9.409, 5.883, 20.373], [2.591, 5.561, 18.314], [3.879, 8.304, 15.002], [9.419, 9.875, 21.95], [9.42, 8.405, 20.565], [4.116, 1.839, 18.713], [0.365, 1.138, 14.198], [5.813, 9.448, 16.703], [0.671, 8.72, 22.386], [4.454, 4.586, 17.992], [3.926, 3.039, 16.705], [2.581, 0.445, 18.32], [7.661, 2.039, 20.848], [5.919, 9.872, 21.949], [7.582, 4.636, 17.843], [9.914, 9.448, 17.337], [5.914, 0.63, 20.367], [7.657, 5.916, 22.326], [7.666, 7.29, 20.853], [4.163, 0.664, 22.322], [2.407, 3.151, 20.569], [9.415, 0.63, 20.362], [2.402, 5.879, 20.371], [2.204, 9.199, 17.34], [5.635, 1.887, 16.606], [2.547, 6.652, 16.701], [3.077, 6.229, 13.878], [0.66, 5.912, 22.331], [2.418, 9.873, 21.954], [7.594, 1.869, 18.745], [9.408, 3.157, 20.56], [5.993, 9.676, 14.336], [10.57, 5.461, 11.476], [1.336, 5.255, 14.867], [4.261, 9.812, 18.573], [4.115, 1.347, 7.729], [8.584, 0.905, 14.569], [7.582, 2.889, 17.086], [4.965, 2.757, 13.645], [9.2, 7.356, 14.054], [2.09, 1.375, 14.738], [1.13, 7.915, 14.836], [4.806, 4.294, 15.252]]}, "run_times": ["melt and quench of 2 cells with the learned potential PET-MAD, 64 runs (156 atoms): 2,071 to 7,393 s each on 4 vCPUs (AMD EPYC, Intel Xeon).", "r²SCAN relaxation, 126 runs (156 atoms): 105 to 1,042 s each on 16 vCPUs (AMD EPYC, Intel Xeon).", "HSE06 single point, 4 runs (156 atoms): 309 to 415 s each on 16 vCPUs (AMD EPYC)."]}